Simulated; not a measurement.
{"fragment": "SiCl2SiCl3", "formula": "Si2Cl5", "face": "HfSi(210)", "about": "Part of a network of reactions for the thermal atomic layer deposition of HfSi on itself. The slab was cut from the crystal at rev-vdW-DF2's lattice (a = 6.878, b = 3.778, c = 5.234 Å), and is 6.0 Å thick, with its lowest 42% of atoms held and Si outermost. In rev-vdW-DF2 it had the lowest surface energy of 39 endings of 9 low-index faces that aren't polar, each in its smallest cell, at chemical potentials midway between those of the film's equilibria with its two neighbouring solids. In rev-vdW-DF2's tests of this slab with Cl, CO and an adatom, a finer k-mesh than the energies' moved an energy of adsorption by up to 0.004 eV (0.2%), a wider cell (where the site was the same) by 0.009 eV (0.5%), and more held layers by 0.07 eV (4.1%), where the percentages are of those energies' mean size.", "method": "Plane-wave PAW DFT. rev-vdW-DF2 made the structures and vibrations, from starts that learned potentials proposed, and r²SCAN+rVV10, optB88-vdW and RPBE are single points on those structures. optB88-vdW is close kin to rev-vdW-DF2, so their agreement shows little, and RPBE has no dispersion, so it binds large fragments too weakly. A star marks what is adsorbed. Each fragment is alone in its cell on a clean face, where a film that grows is crowded and rough. Energies are electronic, with no zero-point energy unless they say so. The slab is Hf24Si24, with its lowest 20 atoms held, in a cell of 1.07 nm² by 25 Å, with a dipole correction. Its k-mesh is 2×2 shifted for structures and 3×3 for energies, which are extrapolated from a Gaussian smearing of 0.2 eV. Each energy had a search for lower electronic states. rev-vdW-DF2's also tested for a magnet, and the other methods have spin only where it found one. Free molecules and solids were relaxed in rev-vdW-DF2 too, in cells and meshes of their own, and each method has one cutoff for them and the slab. Atoms count as bonded within 1.22 times the sum of their covalent radii plus 0.1 Å, and hollows of different stacking aren't told apart. Wavenumbers are with the slab held still, so by the reduced mass the stretch of a bond to one of its atoms is too low, by up to about half where that atom is much the lighter.", "search": "The learned potential PET-MAD relaxed 112 starts, which were made by docking it at random sites. It then tried 96 changes to the lowest. Another learned potential relaxed 144 more starts. DFT relaxed 5 of the proposed structures.", "known_errors": ["Against 9 binding energies of H, O and small molecules on Ru, Rh and Ir, derived from measurements, the mean absolute error was 0.33 eV (29% of the mean size) in rev-vdW-DF2, 0.49 (43%) in r²SCAN+rVV10, 0.33 (29%) in optB88-vdW and 0.29 (25%) in RPBE. In rev-vdW-DF2, all of them were too strong. RPBE's error is mostly that of NH₃ and two alkanes, which it binds too weakly or not at all. In rev-vdW-DF2, 7 differences between them of over 0.2 eV (0.61 on average) were 25% off, and 100% had the right sign. So rev-vdW-DF2 missed our pass mark (0.2 eV and 25%, with differences under 50% off and 85% right in sign). Trends between faces are barely tested. No measured case had a halogen, a precursor or a large ligand, or was on Mo or a compound.", "A random 75 early fragments were searched again, about three times as hard and from another seed. In rev-vdW-DF2 that found a state over 0.1 eV lower (3% of a mean formation energy) in 6 of them, by at most 0.8 eV. The larger ones among them had had about 50 to 65 starts on PET-MAD, where later ones have 112."], "first_starts_that_became_something_else_on_PET-MAD": {"SiCl3SiCl* + Cl*": 14, "SiCl2SiCl2* + Cl*": 13, "SiCl3Si* + 2 Cl*": 6, "SiCl2SiCl* + 2 Cl*": 4, "others": 2}, "formation_energy_eV": {"reaction": "5 HCl(g) + 2 SiH4(g) → SiCl2SiCl3* + 6.5 H2(g)", "rev-vdW-DF2": -6.33, "r²SCAN+rVV10": -6.42, "optB88-vdW": -6.52, "RPBE": -4.24, "range": "2.28 eV, 39% of their mean size (0.19 eV without RPBE)", "signs": "agree"}, "in_rev-vdW-DF2": {"bonded": "Cl to 1 Hf (×3); Si to 1 Hf", "bonds_to_the_slab_Å": {"Cl1–Hf(s)": [2.76], "Si2–Hf(s)": [2.55], "Cl3–Hf(s)": [2.73], "Cl5–Hf(s)": [2.73]}, "own_bonds_Å": {"Cl1–Si2": 2.24, "Si2–Cl3": 2.26, "Si2–Si4": 2.41, "Si4–Cl5": 2.18, "Si4–Cl6": 2.06, "Si4–Cl7": 2.06}, "bader_charge_e": -0.91, "bader_charges_e": {"Cl1": -0.72, "Si2": 0.86, "Cl3": -0.71, "Si4": 1.83, "Cl5": -0.74, "Cl6": -0.73, "Cl7": -0.71}, "work_function_eV": {"clean": 4.4, "with_it": 4.7}, "d_band_centre_of_the_bonded_atoms_when_clean_eV": 1.39, "largest_move_of_a_slab_atom_Å": 0.19, "wavenumbers_cm-1": "23 37 49 54 76 83 97 124 138 152 162 164 174 187 235 304 314 368 421 527 551", "poses_and_their_eV_above_it_on_the_structures_mesh": [["Cl to 1 Hf (×3); Si to 1 Hf", 0.0], ["Cl to 1 Hf (×3); Si to 1 Hf and 1 Si", 0.22], ["Cl to 1 Hf (×2); Si to 2 Hf and 1 Si", 0.26], ["Cl to 1 Hf (×2); Si to 2 Hf", 0.28]], "structure_Å": "Cl1 0.00 0.00 2.33; Si2 0.31 2.08 1.56; Cl3 -1.63 2.95 2.31; Si4 1.85 2.92 3.22; Cl5 3.87 2.82 2.41; Cl6 1.60 4.95 3.53; Cl7 2.04 1.99 5.05; Hf(s) 0.24 -0.83 -0.29; Hf(s) 0.88 2.42 -0.91; Hf(s) -2.09 3.76 -0.26; Hf(s) 4.18 2.66 -0.31"}, "doubts": ["Some of these results are doubtful; see the notes after them."], "notes_on_the_results": {"doubts": ["In DFT 1 of its 5 starts didn't stay whole, and the lowest of those became SiCl2SiCl2* + Cl*, so this minimum may be a high and short-lived one, whose energy is no guide to how strongly the face binds it."]}, "run_times": ["a search for a fragment's poses with the learned potential PET-MAD (55 atoms): 438 s on 16 vCPUs (Intel Xeon).", "relaxations with a learned potential, and not DFT (55 atoms): 17 s on one shared H100.", "rev-vdW-DF2 relaxation of a slab, 6 runs (48 to 55 atoms): 60 to 210 s each on 16 vCPUs (AMD EPYC, Intel Xeon).", "rev-vdW-DF2 single point on a slab, with a search for lower electronic states, 3 runs (48 to 55 atoms): 46 to 207 s each on 16 vCPUs (AMD EPYC).", "r²SCAN+rVV10 single point on a slab, with a search for lower electronic states, 2 runs (48 to 55 atoms): 94 to 128 s each on 16 vCPUs (AMD EPYC).", "optB88-vdW single point on a slab, with a search for lower electronic states, 2 runs (48 to 55 atoms): 41 to 55 s each on 16 vCPUs (AMD EPYC, Intel Xeon).", "RPBE single point on a slab, with a search for lower electronic states, 2 runs (48 to 55 atoms): 29 to 33 s each on 16 vCPUs (AMD EPYC).", "rev-vdW-DF2 force constants of an adsorbate by finite differences in the DFT code, 2 runs (55 atoms): 260 to 592 s each on 16 vCPUs (AMD EPYC, Intel Xeon)."]}